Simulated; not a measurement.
{"material": "amorphous In₅₃Ga₂₈Sn₁₂Hf₇ oxide", "nominal_atomic_percent": {"Ga": 10.79, "Hf": 2.7, "In": 20.42, "O": 61.46, "Sn": 4.62}, "how_its_cells_were_made": "The learned potential PET-MAD-S 1.6 cooled 6 melts of about 102 atoms (starting temperature 3100 to 3600 K) at 68 to 79 K/ps, with its pressure corrected to DFT's, to 45% of their starting temperature, and then to 300 K in a few ps. VASP, in r²SCAN+rVV10 without spin, then relaxed each glass's atoms and volume at 0 K. Springs kept the hot anions from pairing. So fast a quench leaves more disorder than a real glass has, and the composition may really crystallise or unmix.", "cell": "Number 3 of 6. One cell's values scatter about the glass's.", "atoms_in_the_cell": {"Ga": 11, "Hf": 2, "In": 21, "O": 62, "Sn": 5}, "structure": {"method": "A learned potential's quench, last relaxed in r²SCAN+rVV10 by our DFT code.", "cubic_cell_side_angstrom": 10.903, "positions_angstrom": {"Ga": [[0.56, 1.9, 5.41], [8.66, 10.63, 0.73], [9.57, 5.52, 10.29], [2.92, 4.81, 9.12], [3.69, 0.0, 2.38], [6.14, 8.46, 8.11], [1.26, 10.19, 3.7], [7.32, 5.11, 8.23], [8.58, 6.46, 3.48], [7.12, 7.21, 5.86], [8.94, 2.91, 7.53]], "Hf": [[5.41, 2.63, 8.93], [4.28, 9.13, 5.31]], "In": [[2.76, 7.53, 7.84], [5.76, 10.38, 0.08], [10.59, 8.42, 9.21], [9.86, 9.18, 5.49], [9.18, 1.01, 3.42], [3.26, 3.52, 3.43], [8.7, 0.02, 8.48], [0.26, 7.41, 1.29], [0.88, 2.08, 8.79], [0.39, 5.18, 7.32], [10.57, 4.45, 3.57], [6.67, 9.25, 3.2], [4.39, 5.2, 6.18], [7.18, 7.4, 0.33], [6.08, 2.08, 2.29], [6.96, 3.85, 4.89], [0.79, 3.88, 0.54], [3.31, 7.95, 0.28], [5.46, 4.74, 0.37], [8.3, 2.55, 10.67], [5.11, 6.35, 3.08]], "O": [[0.15, 0.13, 4.97], [7.17, 7.13, 2.57], [8.26, 10.32, 4.45], [1.24, 4.06, 9.21], [7.55, 0.46, 10.23], [8.05, 4.26, 6.58], [5.34, 4.27, 2.49], [4.74, 7.85, 7.03], [3.83, 9.87, 0.81], [2.64, 7.9, 5.65], [1.75, 0.05, 2.09], [0.47, 5.85, 10.87], [1.46, 4.12, 2.49], [4.7, 8.33, 3.46], [5.04, 6.72, 0.95], [9.52, 4.03, 0.52], [0.03, 2.94, 6.89], [0.42, 8.56, 4.06], [9.45, 5.02, 8.51], [6.94, 10.07, 7.54], [9.82, 9.43, 7.53], [7.39, 3.13, 8.82], [10.12, 10.56, 1.92], [2.33, 2.21, 5.02], [2.66, 5.31, 7.31], [4.73, 3.33, 5.15], [8.45, 4.65, 3.66], [4.8, 0.78, 9.66], [9.29, 7.38, 10.64], [6.1, 5.86, 5.05], [3.4, 10.57, 6.72], [5.44, 4.58, 7.91], [1.11, 8.8, 0.0], [8.17, 1.45, 1.64], [1.38, 0.1, 9.22], [3.38, 5.58, 4.23], [3.39, 9.01, 9.16], [7.27, 6.98, 7.67], [7.24, 5.52, 10.22], [7.5, 9.31, 1.23], [4.03, 3.75, 10.08], [3.15, 6.5, 9.72], [5.7, 10.89, 2.23], [0.58, 5.54, 5.16], [3.05, 10.25, 4.05], [8.78, 7.37, 5.09], [0.78, 1.89, 0.09], [9.89, 10.23, 10.22], [3.97, 1.87, 2.44], [6.11, 8.6, 9.9], [6.21, 2.77, 0.2], [7.21, 1.91, 4.21], [3.17, 2.03, 7.94], [9.66, 1.93, 9.01], [10.24, 6.38, 2.74], [10.4, 2.5, 4.05], [5.2, 0.19, 4.99], [2.14, 7.3, 2.25], [6.38, 8.79, 5.29], [8.61, 1.24, 6.67], [0.68, 7.19, 7.91], [5.73, 1.71, 7.09]], "Sn": [[3.28, 10.89, 8.67], [1.74, 6.91, 4.19], [0.71, 10.82, 0.4], [3.97, 1.56, 6.02], [6.96, 0.44, 5.88]]}}, "density": {"method": "The volume that VASP's r²SCAN+rVV10 gave after the learned potential's quench.", "known_error": "It was 4% from the measured density (root mean square) in 45 oxide glasses and dense films.", "g_per_cm3": 6.56}, "thermal_conductivity": {"method": "Calculated by the harmonic theory of Allen and Feldman, in r²SCAN+rVV10 without spin, by our plane-wave PAW DFT code. That relaxed the cell's atoms again at its volume, to 0.003 eV/Å, and found its force constants by perturbation theory, at 500 eV and Γ. They were interpolated to 4×4×4 wavevectors, with the long-ranged forces of the Born charges. A mode's diffusivity sums its couplings to the others by the heat flux, and we gave that sum's delta function a Gaussian's standard deviation of 1 meV, which is four spacings of the lower half of the modes. The modes have Bose–Einstein statistics, and the structure is frozen at every temperature. Anharmonicity, the long free paths of sound waves, any electrons' heat and a film's interfaces are left out.", "known_error": "It usually reads low, and it failed its check on films. For about 55 bulk oxide glasses at room temperature, it gave a median 0.8 of the measured value, and 0.65 to 1.1 for eight in ten. About a quarter of those were measured as diffusivities, which we multiplied by our own heat capacities. For 19 oxide and nitride films the median was 0.8 too, but that range was 0.5 to 1.6, and it predicted the changes between one laboratory's films no better than assuming none. In–Zn and In–Ga–Zn oxides read 0.45 to 0.75, and no oxide of Hf or Zr could be checked. Other temperatures are nearly unchecked, and the cold values can be much lower still, as Si₃N₄'s was at 100 K.", "at_300_k_w_per_m_k": 0.8, "along_x_y_and_z_at_300_k_w_per_m_k": [0.75, 0.828, 0.823], "by_temperature_w_per_m_k": {"100 K": 0.438, "150 K": 0.581, "200 K": 0.682, "250 K": 0.752, "300 K": 0.8, "400 K": 0.859, "500 K": 0.891, "600 K": 0.91}}, "dielectric_response": {"method": "Perturbation theory in r²SCAN+rVV10 by our DFT code, on a shifted 2×2×2 mesh, with the ions' part from the harmonic modes at Γ. One soft mode can dominate that part in a cell.", "known_error": "These weren't themselves checked against measurements. In 356 oxide cells both constants were a median 2% above those of a method in VASP, whose static constant erred by about 25% against measured oxides. That one was 1.6 to 1.8 times too high for five of nine films with much La or Zr, and only 0.4 to 0.6 of the four highest measured constants, those of Nb₂O₅, SrTa₂O₆, LaLuO₃ and a bismuth borate.", "electronic_dielectric_constant": 4.21, "static_dielectric_constant": 13.5, "mean_born_charges_e": {"Ga": 2.96, "Hf": 4.88, "In": 3.3, "O": -2.12, "Sn": 4.02}}, "run_times": ["r²SCAN+rVV10 relaxation, perturbation theory with a field and Allen–Feldman sums in our DFT code (101 atoms): 618 s on 16 vCPUs (AMD EPYC)."]}